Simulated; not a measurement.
{"material": "amorphous Al₀.₈Hf₀.₂O₁.₆ on Si", "family": "amorphous insulators on silicon, germanium and other cubic channels", "design": {"channel": "Si", "host": "Al", "guest": "Hf", "share": 0.2, "nitrogen": 0}, "what": "one periodic stack of amorphous Al₀.₈Hf₀.₂O₁.₆ and Si(001), with two interfaces", "formula": "Al40Hf10O96Si88", "method": "A stack is periodic, with two abrupt interfaces on Si(001), and has no native oxide, interlayer, hydrogen or fixed charge. The insulator has just enough extra anions to take the electrons of the faces' cut bonds. The insulator was melted and quenched between the faces by the learned potential PET-MAD, with every mass set to 25 u, under restraints that keep the channel whole, its back bonds free of anions, the anions apart and the film unpolarised. Then r²SCAN relaxed it for up to about eight steps at one k-point, with the channel's inner planes held, and lined up the two sides by the potentials at their atoms. The insulator's edges are medians over 6 cells of the glass alone, which PET-MAD quenched and r²SCAN relaxed. They are from PBE0 with 1/ε∞ of exact exchange, in one snapshot of PET-MAD's zero-point and 300 K vibrations. The channel's edges are HSE06's at r²SCAN's lattice, with the valence edge raised as spin–orbit coupling raises r²SCAN's. The code is our DFT code, but for the channel's lattice and spin–orbit shift and the glass's ε∞, which are VASP's.", "check_against_measurements": {"summary": "This method failed its check, against internal photoemission from one group on 12 channels and photoemission from seven groups on silicon. Between channels, a change in the insulator's conduction edge over the channel's valence edge was 0.68 eV off (root mean square), where 0.5 was allowed and predicting no change gives 0.70. A change of insulator was 0.69 eV off for electrons, against 0.64, and 0.87 for holes, against 0.92. Without silica, both were about twice as far off as predicting no change. Against internal photoemission, the conduction edges of insulators other than silica lay 0.5 eV too low on silicon, on average, and 0.5 eV too high on germanium. Barriers for holes were 0.7 eV too high on average, and Al₂O₃'s and HfO₂'s on silicon 0.9 to 2.3 eV too high. Nine of the alloy channels weren't compared, SiGe among them. The channel's gap, which the barrier for electrons subtracts, is unchecked, as are the density, the permittivity and the bonds.", "properties": {}}, "caveats": ["The potential feels no long-range field, and it sets where the ions near the interface end up, and so the interface's dipole. Melting eight pairs again in r²SCAN moved their mean barriers by up to 0.7 eV, and the standard errors leave that out.", "A stack has a gap if r²SCAN gives it over 0.3 eV at its one k-point. The others are averaged in, and the mean is unsound if they are the majority.", "By our own rule, a cell is partly crystallised if its cations' strongest Bragg peak is over half a perfect crystal's. Glassy ones have 0.15 to 0.4 of it, and some lie between.", "The hybrid's gaps of these glasses can miss those of real films by about 2 eV either way. Silica's is 9.9 eV against a measured 8.9 (Afanas'ev and Stesmans, 2000)."], "why_null": "On silicon, melts by this potential put the conduction edges of Al₂O₃, AlN and ZrO₂ 0.9 to 1.7 eV below those from internal photoemission, so such melts' barriers are left null where the cations are mostly Al or mostly Zr.", "against_photoemission": "This very pair wasn't compared. In the check's Al₂O₃ on Si, the insulator's conduction edge over the channel's valence edge is 1.37 eV below the median of 4 series of measurements (whose values span 0.6 eV), and the barrier for holes is 1.87 eV above the median of 6 series of measurements (whose values span 1.0 eV). This design may miss by another amount.", "this_stack": {"electron_barrier_ev": null, "hole_barrier_ev": null, "r2scan_gap_at_one_k_point_ev": 1.085}, "mean_of_all_stacks": {"electron_barrier_ev": null, "hole_barrier_ev": null, "percent_with_a_gap": 100.0}, "partly_crystallised": false, "strongest_bragg_peak_of_the_cations": 0.203, "mean_atom_of_the_channel_faces": {"bonds_to_insulator_anions": 2.062, "bonds_to_insulator_cations": 0.062, "bonds_along_the_face": 0.0, "share_with_under_four_bonds": 0.0}, "largest_force_left_ev_angstrom": 0.077, "quench_ps": 14.1, "structure_from_learned_potential": {"lattice_angstrom": [[10.88, 0.0, 0.0], [0.0, 10.88, 0.0], [0.0, 0.0, 30.565]], "sites_fractional": [["Si", 0.0153, 0.0252, 0.4472], ["Si", 0.219, 0.23, 0.4397], ["Si", 0.0177, 0.527, 0.4556], ["Si", 0.2228, 0.743, 0.4544], ["Si", 0.5114, 0.055, 0.4555], ["Si", 0.7342, 0.2439, 0.4439], ["Si", 0.515, 0.5243, 0.4482], ["Si", 0.7244, 0.724, 0.4432], ["Si", 0.1126, 0.3826, 0.4029], ["Si", 0.373, 0.1278, 0.4003], ["Si", 0.1207, 0.8762, 0.404], ["Si", 0.3684, 0.6341, 0.4064], ["Si", 0.6191, 0.3813, 0.4011], ["Si", 0.8724, 0.1277, 0.4013], ["Si", 0.6138, 0.8852, 0.4085], ["Si", 0.8746, 0.6199, 0.4027], ["Si", 0.9965, 0.2529, 0.3565], ["Si", 0.25, 0.9959, 0.3574], ["Si", 0.9987, 0.7497, 0.3578], ["Si", 0.2493, 0.503, 0.3591], ["Si", 0.4987, 0.2524, 0.3561], ["Si", 0.746, 0.9972, 0.3588], ["Si", 0.4967, 0.7554, 0.3598], ["Si", 0.7511, 0.498, 0.3564], ["Si", 0.125, 0.125, 0.3115], ["Si", 0.375, 0.375, 0.3115], ["Si", 0.125, 0.625, 0.3115], ["Si", 0.375, 0.875, 0.3115], ["Si", 0.625, 0.125, 0.3115], ["Si", 0.875, 0.375, 0.3115], ["Si", 0.625, 0.625, 0.3115], ["Si", 0.875, 0.875, 0.3115], ["Si", 0.0, 0.0, 0.267], ["Si", 0.25, 0.25, 0.267], ["Si", 0.0, 0.5, 0.267], ["Si", 0.25, 0.75, 0.267], ["Si", 0.5, 0.0, 0.267], ["Si", 0.75, 0.25, 0.267], ["Si", 0.5, 0.5, 0.267], ["Si", 0.75, 0.75, 0.267], ["Si", 0.125, 0.375, 0.2225], ["Si", 0.375, 0.125, 0.2225], ["Si", 0.125, 0.875, 0.2225], ["Si", 0.375, 0.625, 0.2225], ["Si", 0.625, 0.375, 0.2225], ["Si", 0.875, 0.125, 0.2225], ["Si", 0.625, 0.875, 0.2225], ["Si", 0.875, 0.625, 0.2225], ["Si", 0.0, 0.25, 0.178], ["Si", 0.25, 0.0, 0.178], ["Si", 0.0, 0.75, 0.178], ["Si", 0.25, 0.5, 0.178], ["Si", 0.5, 0.25, 0.178], ["Si", 0.75, 0.0, 0.178], ["Si", 0.5, 0.75, 0.178], ["Si", 0.75, 0.5, 0.178], ["Si", 0.125, 0.125, 0.1335], ["Si", 0.375, 0.375, 0.1335], ["Si", 0.125, 0.625, 0.1335], ["Si", 0.375, 0.875, 0.1335], ["Si", 0.625, 0.125, 0.1335], ["Si", 0.875, 0.375, 0.1335], ["Si", 0.625, 0.625, 0.1335], ["Si", 0.875, 0.875, 0.1335], ["Si", 0.9984, 0.0028, 0.0866], ["Si", 0.2535, 0.2507, 0.0895], ["Si", 0.9981, 0.5018, 0.0883], ["Si", 0.2561, 0.7463, 0.0876], ["Si", 0.501, 0.9975, 0.0882], ["Si", 0.754, 0.2494, 0.0864], ["Si", 0.506, 0.4908, 0.0893], ["Si", 0.7587, 0.7472, 0.0886], ["Si", 0.1303, 0.3798, 0.0469], ["Si", 0.3813, 0.1305, 0.0438], ["Si", 0.134, 0.8791, 0.0441], ["Si", 0.3851, 0.6134, 0.0452], ["Si", 0.6294, 0.3732, 0.041], ["Si", 0.8749, 0.1277, 0.0377], ["Si", 0.6378, 0.8767, 0.0457], ["Si", 0.8825, 0.6273, 0.04], ["Si", 0.0274, 0.2456, 0.9994], ["Si", 0.2288, 0.0349, 0.0018], ["Si", 0.9982, 0.7769, 0.9977], ["Si", 0.2442, 0.509, 0.9991], ["Si", 0.5284, 0.2219, 0.9966], ["Si", 0.7375, 0.0047, 0.993], ["Si", 0.5294, 0.7295, 0.0069], ["Si", 0.7312, 0.5234, 0.9971], ["O", 0.7537, 0.2579, 0.5829], ["Al", 0.2741, 0.8319, 0.5575], ["O", 0.9665, 0.9759, 0.4947], ["Al", 0.9085, 0.9009, 0.9279], ["O", 0.3246, 0.8755, 0.7368], ["O", 0.2829, 0.2351, 0.7701], ["Al", 0.6507, 0.9105, 0.8948], ["Al", 0.9253, 0.7221, 0.7642], ["O", 0.5546, 0.86, 0.7704], ["O", 0.1665, 0.7808, 0.6708], ["O", 0.7627, 0.2963, 0.8745], ["O", 0.8871, 0.3831, 0.7982], ["O", 0.6041, 0.3633, 0.7915], ["O", 0.274, 0.296, 0.4814], ["O", 0.0235, 0.1446, 0.6287], ["O", 0.5374, 0.6044, 0.7488], ["O", 0.1631, 0.9229, 0.5954], ["O", 0.3245, 0.1179, 0.6094], ["O", 0.63, 0.633, 0.9855], ["Al", 0.9208, 0.0418, 0.6555], ["O", 0.4822, 0.6426, 0.838], ["O", 0.8888, 0.8738, 0.7865], ["O", 0.9755, 0.0458, 0.71], ["O", 0.1793, 0.635, 0.9798], ["Hf", 0.1332, 0.384, 0.9104], ["O", 0.5674, 0.0452, 0.5931], ["O", 0.4058, 0.91, 0.6489], ["O", 0.7348, 0.9892, 0.7402], ["O", 0.892, 0.8829, 0.9865], ["O", 0.4143, 0.4586, 0.6217], ["Al", 0.9825, 0.4919, 0.8243], ["O", 0.4934, 0.4141, 0.7078], ["Al", 0.5345, 0.386, 0.6531], ["Al", 0.2795, 0.8704, 0.8502], ["O", 0.4669, 0.2639, 0.9518], ["O", 0.4476, 0.063, 0.5025], ["Hf", 0.3021, 0.5621, 0.8369], ["O", 0.6637, 0.9796, 0.8407], ["O", 0.6521, 0.8737, 0.6523], ["O", 0.4982, 0.9702, 0.8994], ["O", 0.0827, 0.7355, 0.7484], ["O", 0.0389, 0.7815, 0.9419], ["O", 0.7969, 0.3119, 0.4855], ["Al", 0.5069, 0.0539, 0.8456], ["O", 0.9817, 0.032, 0.9052], ["O", 0.4602, 0.809, 0.9697], ["O", 0.8921, 0.6639, 0.709], ["Al", 0.8056, 0.5398, 0.6745], ["Al", 0.3222, 0.8124, 0.6826], ["O", 0.3925, 0.664, 0.6766], ["Al", 0.905, 0.3669, 0.7333], ["O", 0.1244, 0.6309, 0.467], ["O", 0.761, 0.0856, 0.6557], ["O", 0.1593, 0.9697, 0.8639], ["O", 0.6343, 0.1412, 0.4603], ["Al", 0.0813, 0.7895, 0.6188], ["O", 0.7905, 0.6598, 0.6314], ["Al", 0.3084, 0.3436, 0.5985], ["O", 0.9849, 0.402, 0.5833], ["Al", 0.3952, 0.6244, 0.6183], ["Al", 0.0252, 0.3213, 0.6324], ["O", 0.7887, 0.4668, 0.9535], ["O", 0.7134, 0.7333, 0.8033], ["Al", 0.1899, 0.8406, 0.7671], ["O", 0.267, 0.9991, 0.949], ["O", 0.4921, 0.2123, 0.8631], ["Al", 0.3599, 0.3739, 0.5172], ["Hf", 0.1814, 0.3897, 0.7564], ["O", 0.2702, 0.6879, 0.5876], ["Al", 0.5249, 0.8795, 0.6074], ["O", 0.501, 0.0452, 0.707], ["O", 0.175, 0.2181, 0.8937], ["O", 0.5358, 0.4796, 0.9083], ["O", 0.2301, 0.0757, 0.6835], ["O", 0.7619, 0.4686, 0.7253], ["Al", 0.126, 0.1031, 0.7305], ["O", 0.2507, 0.8044, 0.5018], ["Al", 0.4469, 0.9804, 0.7619], ["Al", 0.3967, 0.5453, 0.7206], ["O", 0.2958, 0.796, 0.9023], ["O", 0.7744, 0.8642, 0.5729], ["O", 0.2613, 0.4204, 0.9564], ["Al", 0.4646, 0.3394, 0.9022], ["Hf", 0.7608, 0.2642, 0.8132], ["O", 0.9399, 0.8843, 0.6383], ["Al", 0.3896, 0.8996, 0.9332], ["O", 0.3875, 0.9568, 0.8219], ["O", 0.8836, 0.1072, 0.8081], ["Hf", 0.4293, 0.2893, 0.8044], ["O", 0.7493, 0.5548, 0.868], ["Al", 0.1404, 0.0728, 0.9127], ["O", 0.0118, 0.3271, 0.9553], ["Al", 0.5563, 0.7085, 0.7911], ["Hf", 0.077, 0.6148, 0.6951], ["Al", 0.3992, 0.077, 0.6615], ["O", 0.6246, 0.1092, 0.9873], ["O", 0.0603, 0.614, 0.6284], ["O", 0.4064, 0.2668, 0.5584], ["O", 0.5379, 0.2275, 0.6458], ["Hf", 0.0926, 0.5496, 0.5644], ["O", 0.3537, 0.393, 0.8594], ["Hf", 0.8255, 0.3831, 0.5438], ["Al", 0.7113, 0.8982, 0.7895], ["O", 0.6209, 0.6259, 0.4602], ["Al", 0.6667, 0.5943, 0.6007], ["O", 0.1218, 0.9884, 0.7764], ["O", 0.0299, 0.7374, 0.5611], ["O", 0.3558, 0.4734, 0.778], ["O", 0.5082, 0.1192, 0.7892], ["Al", 0.6146, 0.4588, 0.7449], ["O", 0.8059, 0.2339, 0.7416], ["O", 0.1192, 0.128, 0.9814], ["O", 0.1219, 0.1266, 0.458], ["O", 0.8855, 0.8383, 0.8727], ["O", 0.0219, 0.4873, 0.7432], ["O", 0.7472, 0.9632, 0.9374], ["O", 0.1849, 0.3263, 0.6336], ["Al", 0.5948, 0.6027, 0.8821], ["O", 0.1425, 0.4626, 0.8165], ["O", 0.2356, 0.5141, 0.7093], ["O", 0.062, 0.2553, 0.7357], ["O", 0.9813, 0.4973, 0.5081], ["O", 0.9714, 0.4513, 0.8809], ["Al", 0.1774, 0.6986, 0.9273], ["O", 0.8051, 0.758, 0.4864], ["O", 0.4641, 0.4721, 0.4943], ["O", 0.7227, 0.5232, 0.5548], ["Al", 0.1758, 0.0691, 0.6253], ["Al", 0.8632, 0.0868, 0.7488], ["O", 0.9303, 0.6426, 0.8156], ["O", 0.2472, 0.4457, 0.5551], ["Al", 0.6633, 0.1627, 0.6144], ["Al", 0.4315, 0.0858, 0.5596], ["O", 0.2415, 0.7516, 0.8139], ["Al", 0.8048, 0.7023, 0.8513], ["O", 0.9291, 0.4073, 0.6711], ["O", 0.6609, 0.7521, 0.8896], ["Al", 0.8153, 0.4313, 0.8994], ["Hf", 0.9852, 0.9717, 0.8355], ["O", 0.4108, 0.9094, 0.5651], ["O", 0.6617, 0.4818, 0.6443], ["Al", 0.652, 0.9976, 0.6907], ["Al", 0.791, 0.8199, 0.6273], ["O", 0.536, 0.6983, 0.6011], ["Hf", 0.901, 0.8389, 0.5293], ["O", 0.1906, 0.577, 0.89]]}, "structure_after_r2scan": {"lattice_angstrom": [[10.88, 0.0, 0.0], [0.0, 10.88, 0.0], [0.0, 0.0, 30.565]], "sites_fractional": [["Si", 0.0122, 0.0237, 0.4456], ["Si", 0.2149, 0.2292, 0.4387], ["Si", 0.0158, 0.527, 0.4527], ["Si", 0.2224, 0.7401, 0.4524], ["Si", 0.51, 0.0537, 0.4536], ["Si", 0.7323, 0.2417, 0.4416], ["Si", 0.515, 0.5213, 0.4462], ["Si", 0.7225, 0.7226, 0.4417], ["Si", 0.1105, 0.3819, 0.402], ["Si", 0.3706, 0.1283, 0.4001], ["Si", 0.1194, 0.875, 0.4037], ["Si", 0.3677, 0.6323, 0.4058], ["Si", 0.6186, 0.3801, 0.3999], ["Si", 0.8708, 0.1262, 0.4002], ["Si", 0.6124, 0.8851, 0.4087], ["Si", 0.8727, 0.6208, 0.4016], ["Si", 0.9957, 0.2516, 0.3558], ["Si", 0.2493, 0.9954, 0.3569], ["Si", 0.9986, 0.7491, 0.3571], ["Si", 0.2483, 0.502, 0.3584], ["Si", 0.4976, 0.251, 0.3555], ["Si", 0.7446, 0.9957, 0.3581], ["Si", 0.4968, 0.7544, 0.3594], ["Si", 0.7505, 0.4972, 0.3555], ["Si", 0.125, 0.125, 0.3115], ["Si", 0.375, 0.375, 0.3115], ["Si", 0.125, 0.625, 0.3115], ["Si", 0.375, 0.875, 0.3115], ["Si", 0.625, 0.125, 0.3115], ["Si", 0.875, 0.375, 0.3115], ["Si", 0.625, 0.625, 0.3115], ["Si", 0.875, 0.875, 0.3115], ["Si", 0.0, 0.0, 0.267], ["Si", 0.25, 0.25, 0.267], ["Si", 0.0, 0.5, 0.267], ["Si", 0.25, 0.75, 0.267], ["Si", 0.5, 0.0, 0.267], ["Si", 0.75, 0.25, 0.267], ["Si", 0.5, 0.5, 0.267], ["Si", 0.75, 0.75, 0.267], ["Si", 0.125, 0.375, 0.2225], ["Si", 0.375, 0.125, 0.2225], ["Si", 0.125, 0.875, 0.2225], ["Si", 0.375, 0.625, 0.2225], ["Si", 0.625, 0.375, 0.2225], ["Si", 0.875, 0.125, 0.2225], ["Si", 0.625, 0.875, 0.2225], ["Si", 0.875, 0.625, 0.2225], ["Si", 0.0, 0.25, 0.178], ["Si", 0.25, 0.0, 0.178], ["Si", 0.0, 0.75, 0.178], ["Si", 0.25, 0.5, 0.178], ["Si", 0.5, 0.25, 0.178], ["Si", 0.75, 0.0, 0.178], ["Si", 0.5, 0.75, 0.178], ["Si", 0.75, 0.5, 0.178], ["Si", 0.125, 0.125, 0.1335], ["Si", 0.375, 0.375, 0.1335], ["Si", 0.125, 0.625, 0.1335], ["Si", 0.375, 0.875, 0.1335], ["Si", 0.625, 0.125, 0.1335], ["Si", 0.875, 0.375, 0.1335], ["Si", 0.625, 0.625, 0.1335], ["Si", 0.875, 0.875, 0.1335], ["Si", 0.9989, 0.0014, 0.0865], ["Si", 0.2538, 0.2499, 0.0893], ["Si", 0.9986, 0.5005, 0.0881], ["Si", 0.2568, 0.7445, 0.0876], ["Si", 0.501, 0.9967, 0.0879], ["Si", 0.7532, 0.2487, 0.0862], ["Si", 0.5062, 0.4904, 0.089], ["Si", 0.7587, 0.7472, 0.0881], ["Si", 0.1289, 0.3764, 0.0463], ["Si", 0.3797, 0.1283, 0.0428], ["Si", 0.1336, 0.8755, 0.0436], ["Si", 0.3844, 0.6116, 0.0444], ["Si", 0.628, 0.3711, 0.0401], ["Si", 0.8727, 0.124, 0.0375], ["Si", 0.6351, 0.8741, 0.0447], ["Si", 0.8817, 0.6246, 0.0392], ["Si", 0.0244, 0.2408, 0.9996], ["Si", 0.2264, 0.0313, 0.0013], ["Si", 0.9951, 0.7759, 0.9977], ["Si", 0.244, 0.5043, 0.9989], ["Si", 0.5256, 0.2202, 0.9956], ["Si", 0.7327, 0.0041, 0.9925], ["Si", 0.5293, 0.7257, 0.0056], ["Si", 0.7305, 0.5206, 0.9965], ["O", 0.7601, 0.2506, 0.5806], ["Al", 0.2776, 0.8293, 0.5553], ["O", 0.9603, 0.9746, 0.4932], ["Al", 0.9059, 0.8969, 0.9274], ["O", 0.3238, 0.8685, 0.7353], ["O", 0.2819, 0.2307, 0.7671], ["Al", 0.6469, 0.9066, 0.8941], ["Al", 0.9244, 0.7185, 0.7625], ["O", 0.5536, 0.8546, 0.7688], ["O", 0.1671, 0.7757, 0.6686], ["O", 0.7618, 0.294, 0.8722], ["O", 0.8882, 0.3786, 0.7964], ["O", 0.6029, 0.356, 0.7889], ["O", 0.2676, 0.2948, 0.481], ["O", 0.0242, 0.1394, 0.6266], ["O", 0.5366, 0.599, 0.7476], ["O", 0.1645, 0.9185, 0.5929], ["O", 0.3269, 0.1073, 0.6087], ["O", 0.6295, 0.6295, 0.9837], ["Al", 0.9219, 0.0369, 0.6541], ["O", 0.4806, 0.6384, 0.8366], ["O", 0.8879, 0.8701, 0.7854], ["O", 0.9754, 0.0406, 0.7086], ["O", 0.1806, 0.6297, 0.9786], ["Hf", 0.1287, 0.3778, 0.9111], ["O", 0.5701, 0.0416, 0.5922], ["O", 0.4074, 0.8999, 0.6473], ["O", 0.7333, 0.9847, 0.7392], ["O", 0.8913, 0.8827, 0.9857], ["O", 0.4146, 0.4572, 0.62], ["Al", 0.9809, 0.488, 0.8235], ["O", 0.4922, 0.4104, 0.7058], ["Al", 0.5356, 0.3838, 0.6512], ["Al", 0.2776, 0.8662, 0.8492], ["O", 0.4641, 0.2597, 0.9502], ["O", 0.447, 0.0625, 0.5012], ["Hf", 0.2992, 0.5569, 0.8359], ["O", 0.6609, 0.9744, 0.8394], ["O", 0.6541, 0.8689, 0.6514], ["O", 0.4936, 0.9652, 0.8976], ["O", 0.0818, 0.7314, 0.7466], ["O", 0.0353, 0.7757, 0.9415], ["O", 0.7971, 0.3079, 0.4834], ["Al", 0.504, 0.0489, 0.8439], ["O", 0.9793, 0.0272, 0.9037], ["O", 0.4622, 0.8014, 0.9668], ["O", 0.8905, 0.6591, 0.7074], ["Al", 0.8052, 0.5341, 0.6725], ["Al", 0.3223, 0.805, 0.6812], ["O", 0.3935, 0.6585, 0.6752], ["Al", 0.9045, 0.3602, 0.7309], ["O", 0.1243, 0.628, 0.4658], ["O", 0.7628, 0.0809, 0.6546], ["O", 0.158, 0.9666, 0.8629], ["O", 0.6324, 0.1405, 0.459], ["Al", 0.0851, 0.783, 0.6159], ["O", 0.7927, 0.6549, 0.6294], ["Al", 0.3072, 0.3462, 0.5966], ["O", 0.9863, 0.3976, 0.5808], ["Al", 0.3962, 0.6227, 0.6169], ["Al", 0.0239, 0.3163, 0.6299], ["O", 0.7863, 0.4641, 0.9523], ["O", 0.7124, 0.7293, 0.8019], ["Al", 0.1888, 0.836, 0.7657], ["O", 0.2642, 0.9934, 0.9483], ["O", 0.4881, 0.207, 0.8612], ["Al", 0.3596, 0.3697, 0.5154], ["Hf", 0.1794, 0.3867, 0.7541], ["O", 0.2709, 0.6887, 0.5871], ["Al", 0.529, 0.8753, 0.6056], ["O", 0.4996, 0.0393, 0.7051], ["O", 0.1712, 0.2142, 0.8923], ["O", 0.5323, 0.4749, 0.906], ["O", 0.2276, 0.0675, 0.682], ["O", 0.761, 0.4618, 0.7231], ["Al", 0.126, 0.0983, 0.7296], ["O", 0.2531, 0.8007, 0.4999], ["Al", 0.4452, 0.9741, 0.7605], ["Al", 0.3962, 0.5408, 0.7191], ["O", 0.2922, 0.7914, 0.9011], ["O", 0.7706, 0.8581, 0.5716], ["O", 0.2585, 0.4145, 0.9558], ["Al", 0.4611, 0.3343, 0.9006], ["Hf", 0.7617, 0.2599, 0.8111], ["O", 0.9414, 0.88, 0.6364], ["Al", 0.3868, 0.8938, 0.9323], ["O", 0.385, 0.9517, 0.8201], ["O", 0.8832, 0.1026, 0.807], ["Hf", 0.4277, 0.2841, 0.8024], ["O", 0.7474, 0.5509, 0.8666], ["Al", 0.1378, 0.0694, 0.9126], ["O", 0.0068, 0.3205, 0.9548], ["Al", 0.5553, 0.7036, 0.7897], ["Hf", 0.0754, 0.6118, 0.6929], ["Al", 0.393, 0.0626, 0.661], ["O", 0.6238, 0.1097, 0.9846], ["O", 0.0597, 0.6093, 0.6262], ["O", 0.4015, 0.2636, 0.5577], ["O", 0.5471, 0.2281, 0.6437], ["Hf", 0.09, 0.5458, 0.561], ["O", 0.3524, 0.3878, 0.8573], ["Hf", 0.8268, 0.3777, 0.5414], ["Al", 0.7095, 0.8936, 0.7884], ["O", 0.6206, 0.6231, 0.4588], ["Al", 0.6684, 0.5908, 0.5987], ["O", 0.1212, 0.9836, 0.7752], ["O", 0.0282, 0.7329, 0.5587], ["O", 0.3537, 0.4693, 0.7762], ["O", 0.5056, 0.1135, 0.7874], ["Al", 0.6137, 0.4535, 0.7428], ["O", 0.8065, 0.2277, 0.7403], ["O", 0.1163, 0.1238, 0.9801], ["O", 0.1184, 0.1248, 0.4571], ["O", 0.8845, 0.8333, 0.8718], ["O", 0.0208, 0.4807, 0.7396], ["O", 0.7438, 0.959, 0.9367], ["O", 0.1838, 0.322, 0.6309], ["Al", 0.5928, 0.5994, 0.8812], ["O", 0.1403, 0.4625, 0.8136], ["O", 0.2347, 0.5117, 0.7074], ["O", 0.0607, 0.25, 0.7341], ["O", 0.9801, 0.4938, 0.5055], ["O", 0.9693, 0.4467, 0.8797], ["Al", 0.1743, 0.6933, 0.9266], ["O", 0.8051, 0.7538, 0.4852], ["O", 0.4661, 0.464, 0.4919], ["O", 0.7234, 0.5162, 0.5533], ["Al", 0.1756, 0.0637, 0.6232], ["Al", 0.8634, 0.0801, 0.7476], ["O", 0.9285, 0.6384, 0.814], ["O", 0.2478, 0.4476, 0.5531], ["Al", 0.6672, 0.1594, 0.6129], ["Al", 0.4337, 0.0811, 0.5586], ["O", 0.2387, 0.7472, 0.8128], ["Al", 0.803, 0.6986, 0.8502], ["O", 0.9257, 0.3996, 0.6682], ["O", 0.6592, 0.7486, 0.8878], ["Al", 0.8132, 0.4278, 0.8985], ["Hf", 0.9837, 0.9677, 0.8352], ["O", 0.4151, 0.905, 0.5634], ["O", 0.6618, 0.4801, 0.6425], ["Al", 0.6521, 0.9942, 0.6892], ["Al", 0.7926, 0.8152, 0.6259], ["O", 0.5378, 0.6944, 0.5995], ["Hf", 0.8983, 0.8365, 0.5278], ["O", 0.1884, 0.5712, 0.8889]]}, "definitions": "The barrier for holes is the channel's valence edge less the insulator's, and that for electrons is the insulator's conduction edge less the channel's. By our own rule, the glass's valence edge passes over one filled level for every 20 anions, which in oxides usually puts it 0.2 to 0.7 eV under the highest, and with nitrogen can put it further. Its conduction edge passes over up to as many empty levels that are spread over fewer than ten atoms.", "run_times": ["r²SCAN and HSE06 on the channel's crystal in our DFT code (8 atoms): 26 s on 16 vCPUs (Intel Xeon).", "melt, quench and vibrations of the glass with PET-MAD, 6 runs (117 atoms): 940 to 1,363 s each on 4 vCPUs (Intel Xeon).", "r²SCAN relaxation of the glass in our DFT code, 6 runs (117 atoms): 84 to 136 s each on 16 vCPUs (AMD EPYC).", "levels of the glass in our DFT code, once with HSE06 and twice with dielectric-dependent PBE0, 6 runs (117 atoms): 218 to 411 s each on 16 vCPUs (AMD EPYC).", "melt and quench of the insulator on the channel with PET-MAD, 10 runs (234 atoms): 643 to 3,903 s each on 16 vCPUs (AMD EPYC, Intel Xeon).", "r²SCAN relaxation of the stack in our DFT code, 10 runs (234 atoms): 98 to 256 s each on 16 vCPUs (AMD EPYC, Intel Xeon)."]}